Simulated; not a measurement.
{"formula": "BaAl4Se7", "space_group": "Pc", "property": "relaxed structure and ground state", "method": {"name": "PBE+D3", "program": "dft", "in_general": "The crystal is relaxed with density functional theory in a plane-wave PAW code, using PBE+D3, with spin. That is PBE, a GGA functional, with the D3(BJ) correction for dispersion forces. DFT starts from a learned potential's guess (PET-MAD or PET-OMat) where that lies near the starting structure, and from the starting structure too where the guess goes far. A few collinear magnetic orders are tried wherever a moment survives, and the relaxation keeps the starting symmetry unless such an order lowers it. All this is at 0 K, for perfectly ordered crystals, without zero-point energy, spin–orbit coupling or a Hubbard U."}, "values": {"volume_Å3_per_atom": 25.81, "density_g_per_cm3": 4.28, "formation_energy_eV_per_atom": -1.082, "band_gap_eV": 2.49, "least_direct_gap_eV": 2.49, "magnetic_order": "none"}, "structure": {"cell": {"a": 7.627, "b": 6.493, "c": 14.628, "beta": 121.23}, "sites": [["Ba", "2a", 0, 0.1495, 0], ["Al", "2a", 0.0744, 0.3439, 0.3205], ["Al", "2a", 0.33, 0.1338, 0.8222], ["Al", "2a", 0.5598, 0.3358, 0.306], ["Al", "2a", 0.5664, 0.4885, 0.0449], ["Se", "2a", -0.0013, -0.0041, 0.269], ["Se", "2a", 0.2406, 0.3933, 0.5063], ["Se", "2a", 0.239, 0.4801, 0.739], ["Se", "2a", 0.4668, 0.0105, 0.2225], ["Se", "2a", 0.5656, 0.1322, 0.009], ["Se", "2a", 0.7493, 0.4696, 0.7421], ["Se", "2a", 0.7845, 0.3487, 0.4938]], "relaxed_in": "PBE+D3", "starting_structure": "a measured one from the Crystallography Open Database", "before_relaxation": {"space_group": "Pc", "cell": {"a": 7.556, "b": 6.452, "c": 14.574, "beta": 121.23}, "sites": [["Ba", "2a", 0, 0.1407, 0], ["Al", "2a", 0.0733, 0.3463, 0.3164], ["Al", "2a", 0.3305, 0.1349, 0.8208], ["Al", "2a", 0.5577, 0.3379, 0.304], ["Al", "2a", 0.5623, 0.4901, 0.0431], ["Se", "2a", 0.0007, 0.0005, 0.2641], ["Se", "2a", 0.236, 0.3924, 0.5004], ["Se", "2a", 0.2373, 0.4784, 0.7371], ["Se", "2a", 0.472, 0.0114, 0.2268], ["Se", "2a", 0.5533, 0.1367, 0.0043], ["Se", "2a", 0.7458, 0.474, 0.7389], ["Se", "2a", 0.775, 0.353, 0.4914]]}}, "measured": ["Measured at 93 K: a = 7.556 Å, b = 6.452 Å, c = 14.574 Å and β = 121.23° (Mei et al., Dalton Transactions, 2011; COD 7015593). The relaxed volume is 2.0% larger. In the measured cell, the relaxed fractional coordinates put every atom within 0.09 Å of its measured place."], "notes_on_the_results": {"notes": ["Relaxed BaAl₄Se₇: space group Pc, 24 atoms in the primitive cell, 25.81 Å³ per atom, 4.28 g/cm³", "Neighbours: Ba has 12 Se at 3.39 to 4.25 Å [BaSe₁₂ anticuboctahedron; 1 more Se at 5.06 Å]. Al1, Al2, Al3 and Al4 have 4 Se at 2.35 to 2.48 Å [AlSe₄ tetrahedron, angles 97 to 126°]. Se1, Se2, Se4 and Se5 have 2 Al at 2.35 to 2.38 Å (98 to 101° apart) and 2 Ba (1 at 3.39 to 3.50 and 1 at 3.95 to 4.25 Å). Se3 and Se6 have 3 Al at 2.42 to 2.48 Å and 1 Ba at 3.84 Å. Se7 has 2 Al at 2.37 and 2.39 Å (100° apart) and 2 Ba at 3.61 and 3.63 Å. The shortest Al–Al distance is 3.59 Å.", "Formation energy: −1.082 eV per atom, from bcc Ba (space group Im-3m), fcc Al (space group Fm-3m) and trigonal Se (space group P3_121).", "Magnetism: no moments survive from a start with parallel spins.", "Band gap (PBE+D3): 2.49 eV, direct, at the zone-boundary point k = (0, 0.5, 0). Here k is in the reciprocal axes of the conventional cell."]}, "run_times": {"this_calculation": ["The learned potential PET-MAD, first guess at the structure, which DFT may not use (24 atoms): 9 s on 4 vCPUs (AMD EPYC).", "PBE+D3 single point (24 atoms, 18 k-points, spin-polarised): 28 s on 4 vCPUs (AMD EPYC).", "PBE+D3 single point (24 atoms, 64 k-points): 15 s on 16 vCPUs (AMD EPYC).", "PBE+D3 relaxation (24 atoms, 18 k-points, 7 steps): 14 s on 16 vCPUs (AMD EPYC).", "PBE+D3 single point with band energies (24 atoms, 18 k-points, bands at 55 k-points): 21 s on 16 vCPUs (AMD EPYC).", "PBE+D3 single point with band energies (24 atoms, 18 k-points, bands at 18 k-points): 29 s on 4 vCPUs (AMD EPYC).", "s-dftd3, D3 dispersion energies at several volumes (24 atoms): 2 s on 4 vCPUs (AMD EPYC).", "Together these used 18 vCPU-minutes."]}}